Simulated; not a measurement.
{"material": "amorphous Al₆₂Ba₂₀Si₁₈ oxynitride with 34% N", "nominal_atomic_percent": {"Al": 27.27, "Ba": 8.8, "N": 19.05, "O": 36.97, "Si": 7.92}, "how_its_cells_were_made": "The learned potential PET-MAD-S 1.6 cooled 6 melts of about 100 atoms (starting temperature 3700 to 4300 K) at 82 to 96 K/ps, with its pressure corrected to DFT's, to 45% of their starting temperature, and then to 300 K in a few ps. VASP, in r²SCAN+rVV10 without spin, then relaxed each glass's atoms and volume at 0 K. Springs kept the hot anions from pairing. So fast a quench leaves more disorder than a real glass has, and the composition may really crystallise or unmix.", "cells": 6, "density": {"method": "The volume that VASP's r²SCAN+rVV10 gave after the learned potential's quench.", "known_error": "It was 4% from the measured density (root mean square) in 45 oxide glasses and dense films.", "g_per_cm3": 3.74}, "thermal_conductivity": {"method": "Calculated by the harmonic theory of Allen and Feldman, in r²SCAN+rVV10 without spin, by our plane-wave PAW DFT code. That relaxed each cell's atoms again at its volume, to 0.003 eV/Å, and found its force constants by perturbation theory, at 500 eV and Γ. They were interpolated to 4×4×4 wavevectors, with the long-ranged forces of the Born charges. A mode's diffusivity sums its couplings to the others by the heat flux, and we gave that sum's delta function a Gaussian's standard deviation of 1.4 meV, which is four spacings of the lower half of the modes. The modes have Bose–Einstein statistics, and the structure is frozen at every temperature. Anharmonicity, the long free paths of sound waves, any electrons' heat and a film's interfaces are left out.", "known_error": "It usually reads low, and it failed its check on films. For about 55 bulk oxide glasses at room temperature, it gave a median 0.8 of the measured value, and 0.65 to 1.1 for eight in ten. About a quarter of those were measured as diffusivities, which we multiplied by our own heat capacities. For 19 oxide and nitride films the median was 0.8 too, but that range was 0.5 to 1.6, and it predicted the changes between one laboratory's films no better than assuming none. In–Zn and In–Ga–Zn oxides read 0.45 to 0.75, and no oxide of Hf or Zr could be checked. Other temperatures are nearly unchecked, and the cold values can be much lower still, as Si₃N₄'s was at 100 K.", "numerical_tests": "In tests on three to fourteen oxide cells each, other k-points, a higher cutoff or HSE06 moved the value at 300 K by under 2%. Twice the atoms moved Al₂O₃'s by 2%, and SiO₂'s by −1 ± 8%. VASP's force constants, with our own sum, agreed within 3% in two cells.", "cautions": ["Some of these results are doubtful; see the notes after them."], "at_300_k_w_per_m_k": 0.868, "its_standard_error_over_the_cells": 0.005, "by_cell_at_300_k_w_per_m_k": {"1": 0.866, "2": 0.862, "3": 0.87, "4": 0.888, "5": 0.853, "6": 0.866}, "thermal_diffusivity_at_300_k_mm2_per_s": 0.425, "by_temperature_w_per_m_k": {"100 K": 0.368, "150 K": 0.556, "200 K": 0.694, "250 K": 0.794, "300 K": 0.868, "400 K": 0.963, "500 K": 1.02, "600 K": 1.05}, "notes_on_the_results": {"cautions": ["In cell 2, some interpolated modes away from Γ are imaginary, and are left out.", "In cell 2, halving or doubling the Gaussian changes the value at 100 K by 16%."]}}, "minimum_thermal_conductivity": {"method": "Cahill and Pohl's formula, for comparison, with the speeds of sound from Voigt's averages of VASP's r²SCAN+rVV10 elastic constants. For those a learned potential proposed how the ions follow a strain.", "known_error": "For about 75 oxides and nitrides, the value at 300 K was a median 1.0 times the measured one, and 0.7 to 1.6 for eight in ten. Such cells' Young's moduli average about a fifth under the measured ones, so the speeds are probably a tenth low.", "longitudinal_and_transverse_speeds_km_per_s": [6.38, 3.52], "at_300_k_w_per_m_k": 1.1, "at_high_temperature_w_per_m_k": 1.3}, "thermodynamics": {"method": "Our harmonic sums over the same r²SCAN+rVV10 modes of our DFT code, at constant volume.", "known_error": "They weren't checked against measurements. They leave out anharmonicity, expansion, the glass transition and the configurational entropy.", "heat_capacity_j_per_g_k": {"100 K": 0.197, "150 K": 0.308, "200 K": 0.404, "250 K": 0.483, "300 K": 0.546, "400 K": 0.634, "500 K": 0.689, "600 K": 0.724}, "vibrational_entropy_at_300_k_j_per_k_and_mole_of_atoms": 16.1, "zero_point_energy_mev_per_atom": 86.7}, "vibrations": {"method": "Our sums over the same harmonic r²SCAN+rVV10 modes and Allen–Feldman diffusivities of our DFT code, with the cells pooled. A participation ratio is 1 where all atoms share a mode's energy equally.", "known_error": "They weren't checked against measurements. In four cells of various glasses, VASP's wavenumbers agreed within about 5 cm⁻¹ (root mean square). So small a cell describes the lowest band poorly, and overstates a localised mode's participation ratio.", "columns": ["per cent of the modes", "their mean diffusivity in mm²/s", "per cent of the conductivity at 300 K", "their mean participation ratio at Γ", "per cent of the infrared intensity at Γ, by the Born charges of every cell"], "by_wavenumber_per_cm": {"0 to 100": [7.8, 0.465, 12.7, 0.08, 1.1], "100 to 200": [11.8, 0.53, 21.2, 0.38, 2.9], "200 to 300": [14.0, 0.539, 23.8, 0.46, 3.8], "300 to 400": [13.7, 0.485, 18.8, 0.44, 6.4], "400 to 500": [10.2, 0.376, 9.5, 0.42, 7.7], "500 to 600": [9.6, 0.286, 5.7, 0.35, 10.0], "600 to 700": [9.8, 0.231, 3.8, 0.3, 17.0], "700 to 800": [8.2, 0.201, 2.2, 0.22, 19.3], "800 to 900": [6.7, 0.183, 1.3, 0.15, 15.2], "900 to 1000": [5.4, 0.201, 0.9, 0.12, 10.5], "1000 to 1100": [2.3, 0.119, 0.2, 0.06, 4.6], "1100 to 1200": [0.4, 0.056, 0.0, 0.02, 1.2], "1200 to 1300": [0.1, 0.02, 0.0, 0.02, 0.2]}}, "dielectric_response": {"method": "Perturbation theory in r²SCAN+rVV10 by our DFT code, on a shifted 2×2×2 mesh, with the ions' part from the harmonic modes at Γ. One soft mode can dominate that part in a cell, so these are medians over every cell.", "known_error": "These weren't themselves checked against measurements. In 356 oxide cells both constants were a median 2% above those of a method in VASP, whose static constant erred by about 25% against measured oxides. That one was 1.6 to 1.8 times too high for five of nine films with much La or Zr, and only 0.4 to 0.6 of the four highest measured constants, those of Nb₂O₅, SrTa₂O₆, LaLuO₃ and a bismuth borate.", "electronic_dielectric_constant": 3.34, "static_dielectric_constant": 10.4, "mean_born_charges_e": {"Al": 2.59, "Ba": 2.67, "N": -2.29, "O": -2.0, "Si": 2.97}}, "run_times": ["r²SCAN+rVV10 relaxation, perturbation theory with a field and Allen–Feldman sums in our DFT code, 6 runs (98 to 100 atoms): 349 to 496 s each on 16 vCPUs (AMD EPYC)."]}